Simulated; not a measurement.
{"material": "amorphous Si₈₇B₁₃ oxynitride with 57% N", "nominal_atomic_percent": {"B": 5.19, "N": 34.25, "O": 25.84, "Si": 34.72}, "how_its_cells_were_made": "The learned potential PET-MAD-S 1.6 cooled 6 melts of about 100 atoms (starting temperature 3700 to 4500 K) at 100 to 120 K/ps, with its pressure corrected to DFT's, to 45% of their starting temperature, and then to 300 K in a few ps. VASP, in r²SCAN+rVV10 without spin, then relaxed each glass's atoms and volume at 0 K. Springs kept the hot anions from pairing. So fast a quench leaves more disorder than a real glass has, and the composition may really crystallise or unmix.", "cell": "Number 2 of 6. One cell's values scatter about the glass's.", "atoms_in_the_cell": {"B": 5, "N": 33, "O": 24, "Si": 33}, "structure": {"method": "A learned potential's quench, last relaxed in r²SCAN+rVV10 by our DFT code.", "cubic_cell_side_angstrom": 10.136, "positions_angstrom": {"B": [[6.84, 9.6, 6.78], [0.86, 1.53, 1.95], [5.88, 4.11, 5.08], [3.92, 2.73, 9.0], [2.51, 4.9, 2.15]], "N": [[5.68, 9.11, 7.54], [7.98, 7.18, 8.41], [5.18, 6.64, 8.99], [7.24, 4.99, 0.06], [3.41, 9.88, 1.79], [4.98, 1.8, 8.24], [3.94, 2.24, 0.44], [3.67, 5.37, 1.31], [2.52, 5.93, 8.61], [6.14, 3.59, 2.04], [7.63, 3.49, 7.9], [1.19, 5.35, 1.66], [5.34, 1.27, 2.75], [2.29, 7.77, 0.36], [7.52, 7.71, 0.63], [9.93, 9.66, 6.77], [6.27, 9.15, 2.9], [3.94, 7.35, 6.31], [1.67, 7.97, 7.52], [2.37, 2.53, 8.44], [9.81, 3.62, 10.03], [9.27, 6.82, 5.72], [2.57, 4.1, 3.44], [8.8, 9.85, 9.32], [2.01, 5.64, 5.71], [6.05, 2.83, 5.77], [9.93, 1.98, 7.98], [7.37, 0.79, 7.18], [6.26, 6.25, 2.47], [0.03, 7.24, 9.99], [7.53, 8.64, 5.93], [0.38, 2.77, 2.47], [1.28, 1.35, 0.54]], "O": [[4.19, 9.48, 4.44], [9.63, 9.45, 4.24], [10.01, 4.63, 7.03], [4.4, 4.06, 8.98], [8.88, 2.75, 5.64], [2.42, 0.51, 6.64], [7.73, 1.46, 3.94], [6.13, 0.03, 10.03], [8.68, 4.78, 2.16], [1.26, 2.41, 5.3], [4.78, 7.79, 1.24], [1.88, 8.71, 4.9], [3.37, 3.23, 6.07], [8.07, 0.44, 1.68], [7.54, 2.17, 10.08], [0.9, 7.96, 2.61], [3.71, 7.07, 3.51], [3.68, 9.82, 9.48], [4.78, 4.91, 4.89], [8.33, 7.6, 3.32], [1.19, 0.54, 2.87], [7.09, 4.31, 4.39], [0.05, 4.59, 4.35], [6.4, 6.43, 6.61]], "Si": [[9.06, 0.48, 7.74], [9.14, 3.26, 7.13], [1.01, 7.04, 1.28], [0.23, 5.49, 5.67], [3.22, 4.47, 5.02], [1.36, 9.4, 6.62], [7.09, 7.76, 2.3], [2.58, 6.58, 7.01], [8.72, 8.22, 4.78], [10.03, 4.18, 1.51], [7.5, 2.76, 4.83], [8.05, 3.63, 9.55], [5.29, 7.39, 7.38], [6.96, 0.6, 2.84], [7.88, 7.12, 6.74], [5.18, 0.17, 8.7], [1.5, 7.29, 9.06], [7.67, 0.57, 0.12], [4.69, 9.88, 2.94], [2.27, 2.17, 6.68], [6.87, 6.54, 9.59], [7.08, 4.88, 1.81], [5.08, 2.52, 1.66], [0.9, 9.26, 3.55], [0.83, 2.44, 9.3], [3.61, 8.67, 0.64], [3.53, 8.06, 4.81], [8.75, 8.13, 9.63], [2.95, 0.92, 0.59], [1.02, 3.34, 3.97], [3.91, 5.48, 9.55], [6.41, 2.28, 7.35], [4.61, 6.47, 2.23]]}}, "density": {"method": "The volume that VASP's r²SCAN+rVV10 gave after the learned potential's quench.", "known_error": "It was 4% from the measured density (root mean square) in 45 oxide glasses and dense films.", "g_per_cm3": 2.91}, "thermal_conductivity": {"method": "Calculated by the harmonic theory of Allen and Feldman, in r²SCAN+rVV10 without spin, by our plane-wave PAW DFT code. That relaxed the cell's atoms again at its volume, to 0.003 eV/Å, and found its force constants by perturbation theory, at 500 eV and Γ. They were interpolated to 4×4×4 wavevectors, with the long-ranged forces of the Born charges. A mode's diffusivity sums its couplings to the others by the heat flux, and we gave that sum's delta function a Gaussian's standard deviation of 1.9 meV, which is four spacings of the lower half of the modes. The modes have Bose–Einstein statistics, and the structure is frozen at every temperature. Anharmonicity, the long free paths of sound waves, any electrons' heat and a film's interfaces are left out.", "known_error": "It usually reads low, and it failed its check on films. For about 55 bulk oxide glasses at room temperature, it gave a median 0.8 of the measured value, and 0.65 to 1.1 for eight in ten. About a quarter of those were measured as diffusivities, which we multiplied by our own heat capacities. For 19 oxide and nitride films the median was 0.8 too, but that range was 0.5 to 1.6, and it predicted the changes between one laboratory's films no better than assuming none. In–Zn and In–Ga–Zn oxides read 0.45 to 0.75, and no oxide of Hf or Zr could be checked. Other temperatures are nearly unchecked, and the cold values can be much lower still, as Si₃N₄'s was at 100 K.", "cautions": ["Some of these results are doubtful; see the notes after them."], "at_300_k_w_per_m_k": 1.21, "along_x_y_and_z_at_300_k_w_per_m_k": [1.15, 1.15, 1.31], "by_temperature_w_per_m_k": {"100 K": 0.446, "150 K": 0.714, "200 K": 0.923, "250 K": 1.08, "300 K": 1.21, "400 K": 1.37, "500 K": 1.48, "600 K": 1.55}, "notes_on_the_results": {"cautions": ["In this cell, halving or doubling the Gaussian changes the value at 100 K by 12%."]}}, "dielectric_response": {"method": "Perturbation theory in r²SCAN+rVV10 by our DFT code, on a shifted 2×2×2 mesh, with the ions' part from the harmonic modes at Γ. One soft mode can dominate that part in a cell.", "known_error": "These weren't themselves checked against measurements. In 356 oxide cells both constants were a median 2% above those of a method in VASP, whose static constant erred by about 25% against measured oxides. That one was 1.6 to 1.8 times too high for five of nine films with much La or Zr, and only 0.4 to 0.6 of the four highest measured constants, those of Nb₂O₅, SrTa₂O₆, LaLuO₃ and a bismuth borate.", "electronic_dielectric_constant": 3.45, "static_dielectric_constant": 7.15, "mean_born_charges_e": {"B": 2.24, "N": -2.25, "O": -1.91, "Si": 3.29}}, "run_times": ["r²SCAN+rVV10 relaxation, perturbation theory with a field and Allen–Feldman sums in our DFT code (95 atoms): 308 s on 16 vCPUs (AMD EPYC)."]}